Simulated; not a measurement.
{"formula": "MnF3", "space_group": "Pm-3m", "property": "magnetocrystalline anisotropy and orbital moments", "method": {"name": "r²SCAN with spin–orbit coupling, by second variation with a local stand-in for r²SCAN's exchange–correlation kernel in the spins' response", "program": "dft", "known_error": "On 20 ferromagnetic metals in our tests, given their measured structures and orders, it had the measured easy direction for 15 and the anisotropy constant within a factor of two for 10, but another order can reverse its sign."}, "notes": ["These values belong to the calculated collinear order, which may well not be the real one, and another order would have others.", "The finest k-mesh has 2,304 points, with 101 empty bands and a smearing of 0.1 eV.", "By its cubic symmetry the crystal has no anisotropy of second order.", "The remaining notes are on the crystal's structure and ground state.", "r²SCAN+U can choose the wrong magnetic order, or give one to a crystal that really has none."], "caution": "The crystal's structure or ground state is in some doubt; see the notes after the results.", "values": {"anisotropy_constant_MJ_per_m3": null}, "structure": {"cell": {"a": 3.837}, "sites": [["Mn", "1a", 0, 0, 0], ["F", "3d", 0.5, 0, 0]], "relaxed_in": "r²SCAN+U (U = 1.7 eV on Mn)", "starting_structure": "a calculated one from the Open Quantum Materials Database"}, "ground_state": {"method": "r²SCAN+U", "program": "dft", "energy_above_hull_meV_per_atom": 23, "magnetic_order": "ferromagnetic", "kind_of_order_is_decided_in_this_method": false}, "notes_on_the_results": {"notes": ["The cell in which it was calculated lacks the crystal's cubic symmetry, so the constant below is only that cell's error, and isn't given as a value.", "None of the figures below is given as a value, since it is an oxide or a halide that comes out as a metal, which is often false and then spoils the anisotropy.", "Spin–orbit coupling is added to the collinear state by second variation. In r²SCAN the spin moments within atomic spheres are Mn 3.41, F 0.03 μB. This calculation leaves out the U, so its moments and gap differ from the ground state's. The net spin moment gives μ₀M = 0.83 T.", "The spins come out lying in the plane at right angles to [111]. Along [111] they cost 0.0000 meV per magnetic atom more, so K = −0.0001 MJ/m³, to within about 0.0018 from the k-points and their smearing.", "Orbital moments within atomic spheres, in second variation, with the spins along [111] and then along [1 −1 0], and positive where parallel to the atom's spin: Mn −0.017 and −0.017 μB.", "The remaining notes are on the crystal's structure and ground state.", "The crystal's relaxation began in space group P321 with 12 atoms in the primitive cell, and ended within 0.03 Å of the higher symmetry of space group Pm-3m.", "The crystal lies 23 meV per atom above another structure of this formula, a measured one (COD 2310706) in space group C2/c.", "The Mn ions lie on a symmetry axis and, by a rough count from the net moment, may have their d level partly filled, and no run started from a Jahn–Teller distortion that alternates from ion to ion. So r²SCAN+U could have missed a gap that needs such a distortion, or an order of the orbitals or charges.", "The crystal comes out as a metal with its U, which suits insulators: a U favours moments, and an order of charges or orbitals that would open a gap can be missed."]}, "run_times": {"this_property": ["r²SCAN single point with force-theorem magnetic anisotropy, 2 runs (12 atoms, 288 k-points, spin-polarised): 61 s and 3.0 min (2,304-point k-mesh for the non-self-consistent bands) on 16 vCPUs (Intel Xeon).", "pymatgen, Ewald sums of magnetic dipoles: 1 s on 4 vCPUs (AMD EPYC).", "Together these used 64 vCPU-minutes."]}}